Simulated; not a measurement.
{"formula": "RbMgP", "space_group": "P4/nmm", "property": "lattice thermal conductivity", "of": {"temperature_K": 600}, "method": {"name": "the phonons' Boltzmann equation with three-phonon, four-phonon and isotope scattering, and wave-like tunnelling between branches, on forces from r²SCAN+rVV10", "program": "The DFT code, phono3py 4.13 and FourPhonon 1.3, with our own scripts for the force constants", "known_error": "In our test of r²SCAN near 300 K on 44 crystals that are bonded in three dimensions, it lay typically 13% above single crystals' measured values and 50% above polycrystals', and one in ten was off by a factor of 2."}, "notes": ["The crystal is taken as perfectly ordered, and any mixing of its elements on one kind of site, as in a solid solution, would usually lower the conductivity, and greatly if their masses differ widely.", "The conductivity is a mean over directions, for the perfect lattice as it is at 0 K, whether or not that survives to this temperature.", "The force constants were fitted to the forces in 108 randomly displaced supercells, with Born charges found by perturbation theory with r²SCAN.", "The strongest bonds set the cubic forces' share, which says little of a loosely held atom.", "The carriers' medians are weighted by the heat that each mode carries, and that of the free path needn't be the product of the other two. These medians follow whichever modes still carry the heat, so more scattering can raise them.", "The carriers' speed along a direction is only its part that way, and the figures that name no direction are of the mean.", "Branches are counted from the lowest at each wavevector.", "The phonons' mesh has 2,025 wavevectors, and a listed mode's share of the heat is that of all its equivalent wavevectors together. The modes nearest Γ also stand for the longer waves that the mesh misses, so their shares, and those of the lowest frequencies, depend on the mesh.", "Tunnelling between branches is in the conductivity, and is left out of the shares of the heat and of the medians.", "Wavevectors q are in the reciprocal axes of the conventional cell.", "The remaining notes are on the crystal's structure and ground state.", "The gap in r²SCAN+rVV10 is typically 20 to 30% too narrow, by our tests."], "values": {"conductivity_W_per_m_K": 1.9, "conductivity_by_axis_W_per_m_K": {"a": 2.5, "b": 2.5, "c": 0.81}, "isotopically_pure_conductivity_W_per_m_K": 1.9, "conductivity_in_100_nm_grains_W_per_m_K": 1.6, "conductivity_by_axis_within_one_100_nm_grain_W_per_m_K": {"a": 2.0, "b": 2.0, "c": 0.62}, "frequency_below_which_heat_is_carried_in_100_nm_grains_cm-1": {"50%": 57, "90%": 234}, "percent_of_heat_by_the_lowest_three_branches_in_100_nm_grains": 57, "lattice_thermal_diffusivity_mm2_per_s": 1.2, "isochoric_heat_capacity_MJ_per_m3_K": 1.55, "heat_carriers": {"median_free_path_nm": 18, "median_speed_km_per_s": 2.4, "median_lifetime_ps": 6.4, "percent_of_heat_capacity_that_carries_half_the_heat": 1.5}, "heat_carriers_along_the_best_direction": {"median_speed_km_per_s": 1.9, "median_lifetime_ps": 5.9, "percent_of_heat_capacity_that_carries_half_the_heat": 1.1}, "heat_carriers_along_the_worst_direction": {"median_speed_km_per_s": 1.6, "median_lifetime_ps": 12, "percent_of_heat_capacity_that_carries_half_the_heat": 0.36}, "frequency_below_which_heat_is_carried_cm-1": {"50%": 50, "90%": 224}, "percent_of_heat_by_frequency_cm-1": {"0 to 50": 50, "50 to 100": 20, "100 to 150": 6, "150 to 200": 10, "200 to 250": 7, "250 to 300": 3, "over 300": 3}, "percent_of_heat_by_branch": {"1": 23, "2": 21, "3": 21, "4": 1, "5": 3, "6": 1, "7 to 18": 30}, "modes_that_carry_the_most_heat": [{"branch": 3, "at": "q = (1/15, 0, 0)", "equivalent_wavevectors": 4, "frequency_cm-1": 25, "speed_km_per_s": 4.8, "lifetime_ps": 26, "percent_of_heat": 3.3}, {"branch": 3, "at": "q = (1/15, 0, 1/9)", "equivalent_wavevectors": 8, "frequency_cm-1": 29, "speed_km_per_s": 4.4, "lifetime_ps": 18, "percent_of_heat": 3.3}, {"branch": 3, "at": "q = (1/15, 1/15, 1/9)", "equivalent_wavevectors": 8, "frequency_cm-1": 38, "speed_km_per_s": 4.4, "lifetime_ps": 16, "percent_of_heat": 2.5}, {"branch": 3, "at": "q = (1/15, 1/15, 0)", "equivalent_wavevectors": 4, "frequency_cm-1": 35, "speed_km_per_s": 4.6, "lifetime_ps": 18, "percent_of_heat": 1.7}, {"branch": 1, "at": "q = (1/15, 0, 1/9)", "equivalent_wavevectors": 8, "frequency_cm-1": 17, "speed_km_per_s": 2.4, "lifetime_ps": 30, "percent_of_heat": 1.6}, {"branch": 2, "at": "q = (1/15, 0, 1/9)", "equivalent_wavevectors": 8, "frequency_cm-1": 20, "speed_km_per_s": 3.1, "lifetime_ps": 19, "percent_of_heat": 1.6}, {"branch": 2, "at": "q = (1/15, 0, 0)", "equivalent_wavevectors": 4, "frequency_cm-1": 17, "speed_km_per_s": 3.3, "lifetime_ps": 25, "percent_of_heat": 1.5}, {"branch": 2, "at": "q = (2/15, 1/15, 1/9)", "equivalent_wavevectors": 16, "frequency_cm-1": 37, "speed_km_per_s": 2.6, "lifetime_ps": 12, "percent_of_heat": 1.2}], "heat_capacity_weighted_anharmonic_linewidth_percent_of_frequency": 3.8, "cubic_forces_at_classical_thermal_displacements_percent_of_harmonic": 26, "four_phonon_percent_of_heat_carrying_phonons_scattering": 15, "tunnelling_percent_of_conductivity": 6}, "structure": {"origin_choice": 2, "cell": {"a": 4.48, "c": 7.855}, "sites": [["Rb", "2c", 0.25, 0.25, 0.3616], ["Mg", "2a", 0.75, 0.25, 0], ["P", "2c", 0.25, 0.25, 0.824]], "relaxed_in": "r²SCAN+rVV10", "starting_structure": "a calculated one, made by putting other elements into a structure from the Materials Project or the Crystallography Open Database and relaxing it with the learned potential PET-OMat"}, "ground_state": {"method": "r²SCAN+rVV10", "program": "dft", "energy_above_hull_meV_per_atom": 0, "magnetic_order": "none"}, "notes_on_the_results": {"notes": ["The conductivity would be 19% higher without four-phonon scattering, and 2% lower in the relaxation-time approximation.", "Our own correction for the longest sound waves, which phono3py's mesh samples poorly, gives 7% of the conductivity.", "The grains' walls are taken to scatter every phonon. The conductivity in grains includes 0.11 W/(m K) of tunnelling, which was calculated again with the walls' scattering added to the modes' widths. The values by axis within one grain include tunnelling.", "Tunnelling isn't calculated again for the mean values without four-phonon scattering and with one isotope of each element, but is held at 0.11 W/(m K).", "By the fitted force constants, the lowest optical mode at Γ is 76 cm⁻¹, moving the atoms mostly perpendicular to c, with 99% of its kinetic energy on Rb; and the lowest mode of the waves that double the cell, at Z, is 33 cm⁻¹, moving the atoms mostly perpendicular to c, with 51% of its kinetic energy on Rb, 28% on P and 22% on Mg. Under 40 cm⁻¹ the fit can be off by tens of cm⁻¹, and can hide a weak instability. A mode can be low because its atoms are heavy, so these shares needn't show which atom is held most loosely.", "A separate calculation of its harmonic spectrum, by frozen waves, found no imaginary mode at its own wavevectors."]}, "run_times": {"this_property": ["Drawing of randomly displaced supercells: 1 s on 4 vCPUs (AMD EPYC).", "r²SCAN+rVV10 single point, 58 runs: from 4 s (30 atoms, 2×2×2 k-mesh) to 34 s (30 atoms, 3×3×3 k-mesh) on 16 vCPUs, summing to 6.6 min.", "r²SCAN+rVV10 single point, 54 runs: from 12 s (18 atoms, 12 k-points) to 25 s (24 atoms, 12 k-points) on 4 vCPUs (Intel Xeon), summing to 16 min.", "r²SCAN DFPT permittivity and Born charges with their ground state (6 atoms, 100 k-points, further k-points of its own for the field's response): 44 s on 4 vCPUs (Intel Xeon).", "phono3py and FourPhonon, phonon Boltzmann transport with three-phonon scattering and randomly sampled four-phonon processes, after a fit of force constants to given forces (6 atoms, 2,025 three-phonon q-points): 3.5 min on 16 vCPUs (AMD EPYC).", "Together these used 3.8 vCPU-hours."]}}